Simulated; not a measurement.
{"formula": "LaZnSbO", "space_group": "P4/nmm", "property": "point defect", "of": {"defect": "Mg on La's site"}, "method": {"name": "HSE06 supercell at one k-point, with the atoms held where r²SCAN left them after a search in PBEsol, and corrected for its size", "program": "VASP 6.6.1, with our DFT code for the band gap and the permittivities, and pydefect 0.10.1 for the correction"}, "notes": ["Only the nearest neighbours are listed, so longer bonds may be left out.", "A shallow level's depth isn't the hybrid's own, since the model takes its mass and permittivity from the study in r²SCAN.", "The remaining notes are on the crystal's structure and ground state.", "With spin–orbit coupling a gap in r²SCAN is usually too narrow, so it needn't be nearer the real one than the gap without."], "caution": "Some of these results are doubtful; see the notes after them.", "values": {"host_band_gap_eV": 0.58, "stable_charges": [0, -1], "transition_levels": [{"charges": "0/-1", "above_valence_band_eV": 0.01, "below_conduction_band_eV": 0.57, "kind": "shallow acceptor"}]}, "structure": {"origin_choice": 2, "cell": {"a": 4.228, "c": 9.602}, "sites": [["La", "2c", 0.25, 0.25, 0.3796], ["Zn", "2a", 0.75, 0.25, 0], ["Sb", "2c", 0.25, 0.25, 0.8226], ["O", "2b", 0.75, 0.25, 0.5]], "relaxed_in": "r²SCAN", "starting_structure": "a calculated one from the Materials Project"}, "ground_state": {"method": "r²SCAN", "program": "our DFT code", "energy_above_hull_meV_per_atom": 0, "magnetic_order": "none"}, "notes_on_the_results": {"notes": ["Charges from +1 to −1 were calculated, in a supercell of 48 atoms whose images lie 9.5 Å apart. There, at one mean-value k-point, away from Γ, VASP relaxed seven defect structures with PBEsol, and then, with r²SCAN, the best at each charge that the defect held. A relaxation stops, often at its first step in the second functional, once it is predicted to gain under 4 meV more in the first or 8 meV in the second, and that gain is counted. One that runs out of steps may have up to 50 meV left. The size correction (after Kumagai and Oba) uses a static permittivity of 24 to 26 by axis, from our DFT code's perturbation theory with r²SCAN. That functional gives this crystal a direct gap of only 0.20 eV, so the permittivity is a rough one, from a coarse k-mesh that avoids the points of high symmetry.", "VASP then ran HSE06 on two of the defect's structures and on the perfect cell, with the atoms held. Those are the states that were stable in r²SCAN or might become so, and the hybrid hasn't tested any other charge. The valence-band top is the perfect cell's highest level, moved by r²SCAN's step from its k-point to the true top, and the gap of 0.6 eV is HSE06's by our DFT code. Spin–orbit coupling is left out, and may narrow that gap by up to a few tenths of an eV.", "As the Fermi level rises through the gap, the defect's charge goes from 0 to −1. (0/−1) is shallow: no deeper state of its hole was found, and a hydrogen-like model with a calculated band mass of 0.55 free-electron masses binds it by roughly 0.012 eV. No positive state was found to be stable in the gap.", "Counting from the valence-band top, the study from r²SCAN's energies, in the same gap, has (0/−1) shallow, about 0.012 eV from the valence-band top by a hydrogen-like model.", "At a charge of −1, it has 4 O at 2.10 Å, where La had 4 O at 2.41 Å, and lies 0.8 Å off the site.", "In HSE06 some of the charge is in a band at a charge of 0, so that state is left out.", "These further numbers aren't settled. A state at a charge of 0 isn't counted, since some of the charge is in a band. If it is counted, then by HSE06's own states, at 0 and −1, (0/−1) lies 0.15 eV above the valence-band top. The energy of so spread a hole depends on the cell. At its one k-point, the perfect crystal's highest filled level lies 0.12 eV below the valence-band top, and the hole gains up to 0.13 eV by exchange with itself.", "The remaining notes are on the crystal's structure and ground state.", "In r²SCAN, a gap as narrow as this crystal's is often half the real one, or less."], "on_the_method": {"known_error": "Only two deep acceptors' levels were checked, which were 0.06 and 0.13 eV deeper than measured."}}, "run_times": {"this_property": ["Our DFT code, r²SCAN single point (8 atoms, 64 k-points): 8 s on 4 vCPUs (Intel Xeon).", "Our DFT code, HSE06 single point (8 atoms, 147 k-points): 2.0 min on 16 vCPUs (Intel Xeon).", "Our DFT code, HSE06 single point with band energies, 5 runs (8 atoms, 147 k-points): from 2.5 min (bands at 5 k-points) to 4.9 min (bands at 9 k-points) on 16 vCPUs (Intel Xeon), summing to 19 min.", "Our DFT code, r²SCAN single point with band energies (8 atoms, 147 k-points, bands at 4 k-points): 11 s on 4 vCPUs (Intel Xeon).", "Our DFT code, r²SCAN DFPT permittivity and Born charges with their ground state (8 atoms, 75 k-points): 5.6 min on 4 vCPUs (Intel Xeon).", "Our DFT code, r²SCAN DFPT Γ-point phonons with their ground state (8 atoms, 75 k-points): 6.2 min on 16 vCPUs (Intel Xeon).", "pydefect, finite-size charge corrections, 7 runs: 2 to 3 s each on 4 vCPUs (AMD EPYC), summing to 16 s.", "Its runs, timed or not, include those on the perfect crystal, and the semilocal search for the defect's structures."]}}